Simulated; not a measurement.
{"formula": "HoNiSb2", "space_group": "P4/nmm", "property": "electric field gradients and quadrupole couplings", "method": {"name": "r²SCAN", "program": "our DFT code", "known_error": "In our tests on 74 crystals, 83 quadrupole couplings of various elements lay typically 10% from the measured ones, and within 25% four times in five, though small ones can be far off."}, "notes": ["The gradients are for atoms at rest. Vzz is the tensor's principal value of largest size. A coupling is the size of eQVzz/h, for the isotope's tabulated quadrupole moment Q (Stone, IAEA, INDC(NDS)-0833, 2021). A site's number counts its element's sites in the structure's order.", "Spin–orbit coupling is left out, which can move the gradients at and beside Sb. In our tests it moved some heavy elements' by next to nothing, and Bi's in Bi₂Se₃ by over half.", "The gradient at Ni is less sure than the known error says. In our repeats of gradients over 0.3 × 10²¹ V/m² that passed our other checks, our DFT code's and VASP's sizes differed by over a quarter at 17 of 48 sites of Ni and 12 of 44 of Ir, against 4% of all others.", "In our tests on five metals of lanthanides with 4f in the core, each relaxed in both codes, our DFT code's and VASP's gradients at atoms other than the lanthanide and Pt differed by up to a quarter, and small ones and their asymmetries by more.", "Any hyperfine field from the 4f moments of Ho is left out.", "The remaining notes are on the crystal's structure and ground state.", "Ho is calculated as trivalent, with its 4f electrons held in the core, so their moment and levels are left out. Its PAW file is pslibrary's, regenerated with an added f projector that was set by agreement with VASP.", "The ground state's values with spin–orbit coupling are our DFT code's without it, plus the changes that VASP finds in r²SCAN, since our DFT code can't add it with our PAW files that hold 4f electrons in the core."], "caution": "Some of these results are doubtful; see the notes after them.", "values": {"sites": {"Ho": {"Vzz_1e21_V_per_m2": null}, "Ni": {"Vzz_1e21_V_per_m2": 1.17, "asymmetry": 0.0, "isotope": "61Ni", "quadrupole_coupling_size_MHz": 4.58, "highest_NQR_line_MHz": 2.29}, "Sb1": {"Vzz_1e21_V_per_m2": -32.4, "asymmetry": 0.0, "Vzz_axis": "along c", "isotope": "121Sb", "quadrupole_coupling_size_MHz": 426, "highest_NQR_line_MHz": 128}, "Sb2": {"Vzz_1e21_V_per_m2": 5.1, "asymmetry": 0.0, "Vzz_axis": "along c", "isotope": "121Sb", "quadrupole_coupling_size_MHz": 67.0, "highest_NQR_line_MHz": 20.1}}}, "structure": {"origin_choice": 2, "cell": {"a": 4.326, "c": 9.349}, "sites": [["Ho", "2c", 0.25, 0.25, 0.2379], ["Ni", "2a", 0.75, 0.25, 0], ["Sb", "2b", 0.75, 0.25, 0.5], ["Sb", "2c", 0.25, 0.25, 0.8604]], "relaxed_in": "r²SCAN", "starting_structure": "a calculated one from the Materials Project"}, "ground_state": {"method": "r²SCAN", "program": "our DFT code", "energy_above_hull_meV_per_atom": 66, "magnetic_order_without_4f_moments": "none"}, "notes_on_the_results": {"notes": ["In 10²¹ V/m², Vzz comes out as −4.4 (asymmetry 0.00) at Ho. That isn't given as a value, since the 4f electrons are frozen as a round shell, which leaves out their own gradient.", "By Löwdin's projections, Sb1's p orbital along the axis of Vzz holds 1.37 electrons, and the two across it 1.02 each on average; Sb2's p orbital along the axis of Vzz holds 1.23 electrons, and the two across it 1.26 each on average. These counts move charge from anions to cations, so they compare only between sites with like neighbours, and to about 0.03 electron. In our tests such counts followed large changes of a gradient, but not always those of about 10%.", "At Ni, a coarser mesh of k-points may change the gradient by up to a quarter, or by 0.04 × 10²¹ V/m² where it is small."]}, "run_times": {"this_property": ["Our DFT code, r²SCAN single point with electric field gradients (8 atoms, 2,352 k-points): 23 s on 16 vCPUs (AMD EPYC).", "Our DFT code, r²SCAN single point with electric field gradients (8 atoms, 1,152 k-points): 29 s on 4 vCPUs (AMD EPYC).", "Our DFT code, r²SCAN single point (8 atoms, 486 k-points): 24 s on 4 vCPUs (AMD EPYC).", "Together these used 9.7 vCPU-minutes."]}}